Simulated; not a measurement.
{"formula": "CuP3O9", "space_group": "Cc", "property": "surface energy and band edges", "of": {"face": "(1 1 0)", "terminations": ["half a plane of O, with O (out of CuO) at 0.79 Å, P at 1.09 Å, O at 1.50 Å, half a plane of O at 1.81 Å and O at 2.20 Å beneath it as cut", "half a plane of O, with Cu (out of CuO) at 1.11 Å, P at 1.27 Å, 2 O at 1.46 Å, half a plane of O at 1.92 Å and O at 2.38 Å beneath it as cut"]}, "method": {"name": "r²SCAN on a slab, with HSE06 for the band edges that are marked so", "program": "dft"}, "notes": ["The cut isn't flat, but goes round some atoms.", "The cut breaks 8.9 Cu–O (1.95 to 1.99 Å) bonds per nm², for the two new faces together.", "The slab's two sides differ, so its energy and stress are their means, and any pair of numbers is in the order of the terminations.", "The slab is bare and stoichiometric. A learned potential (PET-OMat) chose its cut and starting positions, from which r²SCAN relaxed it, with its middle held.", "The remaining notes are on the crystal's structure and ground state.", "r²SCAN can choose the wrong magnetic order, or give one to a crystal that really has none."], "caution": "Some of these results are doubtful; see the notes after them.", "values": {"mean_surface_energy_J_per_m2": null, "ionisation_energy_eV": null, "electron_affinity_eV": null}, "structure": {"cell": {"a": 12.91, "b": 6.388, "c": 9.269, "beta": 126.81}, "sites": [["Cu", "4a", 0, 0.2398, 0], ["P", "4a", 0.1345, 0.1022, 0.8203], ["P", "4a", 0.2435, 0.4534, 0.7368], ["P", "4a", 0.3646, 0.086, 0.6791], ["O", "4a", 0.0211, 0.1115, 0.8257], ["O", "4a", 0.1211, 0.038, 0.1813], ["O", "4a", 0.1546, 0.4017, 0.0852], ["O", "4a", 0.1629, 0.3303, 0.7866], ["O", "4a", 0.2659, 0.0539, 0.01], ["O", "4a", 0.2802, 0.2855, 0.6477], ["O", "4a", 0.3584, 0.4602, 0.4103], ["O", "4a", 0.3975, 0.0235, 0.3444], ["O", "4a", 0.4754, 0.1461, 0.6769]], "relaxed_in": "r²SCAN", "starting_structure": "a calculated one from the Alexandria database", "slab": {"atoms": 78, "thickness_A": 16.3, "surface_cell": {"a": 7.2, "b": 8.13, "gamma": 105.9}}}, "ground_state": {"method": "r²SCAN", "program": "dft", "energy_above_hull_meV_per_atom": 20, "magnetic_order": "ferromagnetic", "kind_of_order_is_decided_in_this_method": false}, "notes_on_the_results": {"notes": ["The slab, or the cell that it's set against, may not have kept the crystal's state of spins and orbitals, since the slab has under a quarter of that cell's gap. So its figures are unreliable, and none is given as a value.", "The remaining notes are on the crystal's structure and ground state.", "The magnetic order is undecided, since the lowest states are too close to rank with confidence.", "The gap depends on the order: in r²SCAN and on the same k-points, another state, with opposed spins and no net moment, has a gap that is 0.15 eV wider.", "Without a U, the gap in r²SCAN of a compound with moments on an open d shell can be several times too narrow."], "on_the_method": {"known_error": "None applies, since it gives no value."}}, "run_times": {"this_property": ["The learned potential PET-OMat, first guess at the structure, which DFT may not use (26 atoms): 10 s on 4 vCPUs (Intel Xeon).", "The learned potential PET-OMat, screening and relaxations of candidate slabs, 5 runs: from 2.0 min (at most 96 atoms, 1 face) to 8.7 min (at most 200 atoms, 6 faces) on 16 vCPUs (AMD EPYC), summing to 22 min.", "r²SCAN single point, 35 runs (spin-polarised): from 13 s (26 atoms, 45 k-points) to 22 min (130 atoms, 40 k-points, cell with vacuum) on 16 vCPUs, summing to 2.9 h.", "r²SCAN relaxation in a fixed cell, 15 runs (spin-polarised, cell with vacuum): from 66 s (52 atoms, 6 k-points, 8 steps) to 27 min (130 atoms, 20 k-points, 9 steps) on 16 vCPUs, summing to 90 min.", "HSE06 single point with band energies (26 atoms, 30 k-points, bands at 5 k-points, spin-polarised): 81 s on 16 vCPUs (AMD EPYC).", "r²SCAN single point with band energies, 3 runs (spin-polarised): from 9 s (26 atoms, 30 k-points, bands at 1 k-point) to 42 min (130 atoms, 40 k-points, bands at 17 k-points, cell with vacuum) on 16 vCPUs, summing to 61 min.", "HSE06 single point, 5 runs (spin-polarised, cell with vacuum): from 5.1 min (52 atoms, 9 k-points) to 11 min (78 atoms, 6 k-points) on 16 vCPUs, summing to 35 min.", "Together these used 103 vCPU-hours.", "These runs were for 6 cuts of its faces together."]}}